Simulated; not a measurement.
{"formula": "SrAu2Sb", "space_group": "Cmcm", "property": "Mössbauer parameters", "of": {"nucleus": "197Au"}, "method": {"name": "r²SCAN", "program": "dft", "known_error": "Those of linear gold(I) were 11 to 38% too small, and those of square-planar gold(III) up to 1.9 mm/s off, most of all where the measured one is near zero."}, "notes": ["Spin–orbit coupling is left out, which can move the gradients at and beside Au and Sb. In our tests it moved some heavy elements' by next to nothing, and Bi's in Bi₂Se₃ by over half.", "Where the asymmetry is near 1, the signs and Vzz's axis say little.", "The line was fitted to shifts from −1.47 to +2.45 mm/s, so one outside that range may be further off."], "values": {"sites": {"Au": {"isomer_shift_mm_per_s": null, "quadrupole_splitting_mm_per_s": 1.46, "Vzz_1e21_V_per_m2": 11.9, "asymmetry": 0.99}}}, "structure": {"cell": {"a": 4.613, "b": 11.528, "c": 7.288}, "sites": [["Sr", "4c", 0, 0.0718, 0.25], ["Au", "8f", 0, 0.3826, 0.0558], ["Sb", "4c", 0, 0.782, 0.25]], "relaxed_in": "r²SCAN", "starting_structure": "a calculated one from the Alexandria database"}, "ground_state": {"method": "r²SCAN", "program": "dft", "energy_above_hull_meV_per_atom": 112, "magnetic_order": "none"}, "notes_on_the_results": {"notes": ["The parameters are for atoms at rest. Velocities are for the γ ray of 77.3 keV. The splitting has the sign of eQVzz, for the ground level's tabulated quadrupole moment Q of +547 mb (Stone, IAEA, INDC(NDS)-0833, 2021).", "At Au the isomer shift comes out as +2.70 mm/s.", "At Au the asymmetry is so near 1 that the quadrupole splitting and Vzz have no sign.", "By Löwdin's projections in the DFT code, Au's d orbitals hold 9.69 electrons, and dxy + dx²−y² − (dxz + dyz)/2 − dz² is +0.02, with z along the axis of Vzz. These counts move charge from anions to cations, so they compare only between sites with like neighbours, and to about 0.03 electron. A positive imbalance makes Vzz more positive, but uneven p orbitals, which aren't counted, often outweigh it.", "The isomer shift is against a source in Pt, from the density at the nucleus by a straight line that is fitted to the measured shifts of 12 sites. It misses those by nearly a fifth of their range, so the shift isn't given as a value."]}, "run_times": {"this_property": ["r²SCAN single point with electric field gradients (8 atoms, 2,160 k-points): 2.1 min on 4 vCPUs (Intel Xeon).", "r²SCAN single point with electric field gradients on a coarser k-mesh as a check (8 atoms, 960 k-points): 1.7 min on 4 vCPUs (Intel Xeon).", "r²SCAN single point (8 atoms, 540 k-points): 28 s on 4 vCPUs (AMD EPYC).", "Together these used 17 vCPU-minutes."]}}